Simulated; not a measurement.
{"formula": "SrNiSn", "space_group": "C2/m", "property": "Mössbauer parameters", "of": {"nucleus": "119Sn"}, "method": {"name": "r²SCAN", "program": "dft", "known_error": "In our tests its isomer shifts missed 27 measured ones by 0.12 mm/s on average, and its splittings were typically a quarter off, and too large for tin(II)."}, "notes": ["The parameters are for atoms at rest. Velocities are for the γ ray of 23.87 keV. The splitting has the sign of eQVzz, for the excited level's tabulated quadrupole moment Q of −132 mb (Stone, IAEA, INDC(NDS)-0833, 2021).", "The isomer shift is against CaSnO₃ or SnO₂, from the density at the nucleus by a straight line that is fitted to the measured shifts of 27 sites. How well it ranks similar crystals hasn't been tested.", "Spin–orbit coupling is left out, which can move the gradients at and beside Sn. In our tests it moved some heavy elements' by next to nothing, and Bi's in Bi₂Se₃ by over half.", "Where the asymmetry is near 1, the signs and Vzz's axis say little."], "structure": {"cell": {"a": 12.326, "b": 4.4, "c": 5.682, "beta": 101.77}, "sites": [["Sr", "4i", 0.1153, 0, 0.3189], ["Ni", "4i", 0.2075, 0, 0.8871], ["Sn", "4i", 0.3912, 0, 0.1813]], "relaxed_in": "r²SCAN", "starting_structure": "a calculated one from the Open Quantum Materials Database"}, "values": {"sites": {"Sn": {"isomer_shift_mm_per_s": 1.9, "quadrupole_splitting_mm_per_s": -1.64, "Vzz_1e21_V_per_m2": 17.6, "asymmetry": 0.88, "Vzz_axis": "at 81° to its shortest bond (to Ni)"}}}, "ground_state": {"method": "r²SCAN", "program": "dft", "energy_above_hull_meV_per_atom": 50, "magnetic_order": "none"}, "notes_on_the_results": {"notes": ["By Löwdin's projections, Sn's valence shell holds 1.39 s and 3.08 p electrons, of which the p orbital along the axis of Vzz holds 0.97 electrons, and the two across it 1.06 each on average. These counts move charge from anions to cations, so they compare only between sites with like neighbours, and to about 0.03 electron. In our tests an imbalance of under 0.2 electron followed the gradient poorly. In a few test crystals an s electron was worth about +3.6 mm/s of shift, and a p electron −0.4.", "The remaining notes are on the crystal's structure and ground state.", "Another structure of this formula, one from OQMD in space group P2_1/c, lies 10 meV per atom below the crystal."]}, "run_times": {"this_property": ["r²SCAN single point with electric field gradients, 2 runs (6 atoms): 16 s (1,200 k-points) and 36 s (2,880 k-points) on 16 vCPUs (AMD EPYC).", "r²SCAN single point (6 atoms, 672 k-points): 43 s on 4 vCPUs (AMD EPYC).", "Together these used 17 vCPU-minutes."]}}